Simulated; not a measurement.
{"property": "migration barrier, by several methods", "host": "HfO2", "host_structure": "monoclinic", "defect": "interstitial Co", "charge": 2, "unpaired_electrons": 1, "definition": "The highest point of the lowest path that was found on which the guest can travel without end in at least one direction, counted from the defect's lowest form (a form is a relaxed local minimum), at a fixed charge and spin. As for diffusion in equilibrium, the path needn't pass through that form, though a guest that starts there has to get out of it first. The guest may take a host atom's site while that atom stays beside it (within 3.3 Å for the lowest form, unless the path has a lower one, and about 4.7 Å on the way, or 0.3 Å more in the larger cell). It leaves out the energy to form the defect, and any trapping at others. That path is r²SCAN's, for travel along [1 0 1]. A rough first look in r²SCAN tried the charges +3, +2, +1 and 0. This one was taken as the lowest of those over part of the gap. It needn't be the stable one at a given Fermi level.", "in_every_method": "The structures are r²SCAN's, in fixed supercells on the host's r²SCAN lattice, and the other methods' values are at those. A method shares the doubts of those that it builds on. There is no zero-point, thermal or spin–orbit term, and the two functionals have no added dispersion term. The number of unpaired electrons is held. A charged cell has a uniform background, and no correction, which would nearly cancel in a barrier.", "check_against_measurements": "The only measured barriers of interstitials in oxides were of H, Li and He in TiO₂, SnO₂ and In₂O₃. The methods agreed far better with each other than with those. The search can miss a lower form or path, which no later method would mend, and a measured barrier can include trapping or be along a harder direction.", "methods": [{"method": "r²SCAN", "program": "dft", "how": "Plane-wave PAW DFT, on the host's r²SCAN lattice, with the supercell fixed and all atoms free. Forms were relaxed from many starts and joined by climbing-image elastic bands, in r²SCAN at 420 eV, in 96 sites with one mean-value k-point. The search then went on from its low forms and hops in 240 sites with the Γ point. In all it took 260 relaxations and 153 bands in r²SCAN. r²SCAN's barrier is from single points on the deciding structures, at 520 eV with one mean-value k-point. Those runs were made earlier, and aren't among the times below.", "known_error": "It missed 5 measured barriers in oxides by 0.42 eV on average (at worst 1.16 too low).", "doubts": ["Some of these results are doubtful; see the notes after them."], "barrier_eV": 3.37, "notes_on_the_results": {"doubts": ["If the spin changes on the way, to 3 unpaired electrons, the barrier in r²SCAN could be as low as 3.10 eV. The crossing between the spins wasn't calculated.", "If the spin changes on the way, to 3 unpaired electrons, the barrier in HSE06 could be as low as 2.89 eV. The crossing between the spins wasn't calculated. That was in the earlier runs, in which HSE06 also relaxed the structures."]}}, {"method": "HSE06", "program": "dft", "how": "r²SCAN's value, plus the change from r²SCAN to HSE06 in self-consistent single points, in 96 sites at 520 eV with one mean-value k-point.", "known_error": "It missed 5 measured barriers in oxides by 0.44 eV on average (at worst 1.17 too low).", "doubts": ["Some of these results are doubtful; see the notes after them."], "barrier_eV": 3.52, "notes_on_the_results": {"doubts": ["In earlier runs, with structures that HSE06 relaxed itself, its barrier was 3.42 eV, so r²SCAN's may not suit this or the later methods."]}}, {"method": "RPA+ on r²SCAN's orbitals", "program": "dft", "how": "r²SCAN's value, plus the change from r²SCAN to exact exchange with random-phase correlation and a local short-range correction, evaluated once on r²SCAN's orbitals. That is for the whole cell of 96 sites at 500 eV, without the cores' correlation, at the one k-point (½, ½, 0).", "known_error": "It missed 5 measured barriers in oxides by 0.47 eV on average (at worst 1.16 too low). Another k-point moved its change by up to 0.24 eV in a test with a small gap, and by 0.03 or less in four others.", "barrier_eV": 3.6, "each_run_with_its_scf": ["53.8 minutes on 60 vCPUs, with 57 GiB", "91.2 minutes on 60 vCPUs, with 57 GiB"]}, {"method": "RPA+ on HSE06's orbitals", "program": "dft", "how": "HSE06's value, plus the change from HSE06 to exact exchange with random-phase correlation and a local short-range correction, evaluated once on HSE06's orbitals. That is for the whole cell of 96 sites at 500 eV, without the cores' correlation, at the one k-point (½, ½, 0).", "known_error": "It missed 5 measured barriers in oxides by 0.47 eV on average (at worst 1.16 too low). Other k-points moved its change by up to 0.05 eV in five hops in Si and Ge.", "barrier_eV": 3.68, "each_run_with_its_scf": ["138.6 minutes on 60 vCPUs, with 77 GiB", "124.0 minutes on 60 vCPUs, with 77 GiB"]}, {"method": "CCSD(T) embedded in RPA+", "program": "dft", "how": "The value in RPA+ on HSE06's orbitals, plus the change when coupled cluster with singles, doubles and perturbative triples replaces it for a region around the defect, in the same cell and at the same k-point. It keeps about 8 to 11 virtual natural orbitals for each occupied one, with an MP2 correction for more. The rest of the crystal stays in RPA+.", "known_error": "It missed 5 measured barriers in oxides by 0.46 eV on average (at worst 1.13 too low). A larger region or more virtual orbitals moved it by up to 0.03 eV in five simple closed-shell hops.", "why_null": "It wasn't run, since a region of whole shells, with all the nearest neighbours of the atoms that change, would have over about 33 occupied orbitals, the limit that was set for these machines' memory.", "barrier_eV": null}], "structures": {"about": "r²SCAN's places in the smaller cell, in Å, of the atoms near the change, at the minimum and then at the saddle, where like atoms are paired by nearness. The saddle needn't lie beside the minimum, so the arrows needn't show a single hop, and an atom's periodic image may be nearer to the guest than the place that is shown.", "unit_cell_ang": [[5.114, 0.0, 0.0], [0.0, 5.182, 0.0], [-0.871, 0.0, 5.223]], "supercell_ang": [[-1.741, 0.0, 10.446], [9.357, 0.0, 5.223], [-0.871, 10.363, 5.223]], "atoms": ["Co 0.00 0.00 0.00 → -1.90 0.07 -1.35", "Hf -3.46 0.21 -1.51 → -4.31 -0.08 -0.83", "O -1.87 1.33 -2.47 → -1.60 1.41 -2.58", "O -2.30 1.24 0.14 → -2.29 1.24 0.07", "O -0.47 -1.63 0.80 → -0.50 -1.77 0.83", "O 0.47 1.63 -0.80 → 0.50 1.74 -0.82", "O 0.01 0.81 1.71 → 0.08 0.86 1.82", "O -0.01 -0.81 -1.71 → -0.10 -0.81 -1.75", "O -5.19 -0.85 -1.79 → -5.19 -1.22 -2.08", "O -4.61 1.74 -0.83 → -4.68 1.83 -0.75", "O -2.84 -1.27 -0.05 → -2.71 -1.21 -0.14", "O -2.33 -1.34 -2.68 → -2.22 -1.31 -2.75", "O -5.62 -1.77 0.81 → -5.37 -1.37 0.48", "O -4.17 0.85 -3.43 → -4.24 0.89 -3.23", "Hf -1.89 -0.22 1.67 → -1.60 -0.23 1.60", "Hf 1.89 0.22 -1.67 → 1.68 0.23 -1.51", "O 2.30 -1.24 -0.13 → 2.32 -1.25 -0.12", "Hf -1.28 -2.43 -1.08 → -1.18 -2.49 -1.10", "Hf -0.79 -0.18 -3.69 → -0.73 -0.21 -3.82", "O -5.00 0.81 1.78 → -5.02 0.87 1.72", "Hf -1.27 2.83 -1.09 → -1.22 2.87 -1.10", "Hf 1.28 2.43 1.08 → 1.23 2.38 1.08", "O 2.83 1.27 0.05 → 2.80 1.27 0.10", "Hf -3.90 2.39 1.09 → -3.89 2.48 1.12", "Hf -6.34 -2.39 -1.10 → -6.46 -2.49 -1.12", "Hf 1.27 -2.83 1.09 → 1.23 -2.81 1.09"]}, "run_times": ["r²SCAN single point, in the DFT code, 2 runs (97 atoms): 42 to 46 s each on 16 vCPUs (AMD EPYC).", "HSE06 single point, in the DFT code, 2 runs (97 atoms): 354 to 379 s each on 16 vCPUs (AMD EPYC).", "RPA+ single point on r²SCAN's orbitals, in the DFT code, 2 runs (97 atoms): 3,228 to 5,470 s each on 60 vCPUs (AMD EPYC, Intel Xeon).", "RPA+ single point on HSE06's orbitals, in the DFT code, 2 runs (97 atoms): 7,440 to 8,319 s each on 60 vCPUs (Intel Xeon)."]}